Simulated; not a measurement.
{"formula": "ScPtZn2", "space_group": "Fm-3m", "property": "relaxed structure and formation energy", "method": {"name": "r²SCAN", "program": "dft", "known_error": "On alloys and other crystals with few anions or none in our tests, it missed measured formation enthalpies by 0.05 eV per atom and volumes by 1.5% on average. Its competing phases and elements may have used any of our builds. Put on one zero, their energies agreed within 0.13 meV per atom in nine of ten, but about one magnetic run in fifty ended in another state."}, "notes": ["The values with spin–orbit coupling rest on a further run, with no atom moved. All the others leave it out.", "The hull is built from a list of measured and predicted phases of these elements, in the same method. Most of those were relaxed by a learned potential and then loosely by DFT, which in a few left the potential's cell as it was.", "In our tests the cohesive energies of 22 transition metals missed by 0.4 eV per atom on average, and a compound carries its elements' errors in proportion.", "The states at the Fermi level are averaged over about 0.1 eV.", "The formation energy is relative to hcp Sc (ferromagnetic in r²SCAN, unlike the real metal; the moments lower that metal by about 40 meV per Sc atom), fcc Pt and hcp Zn.", "The relaxed crystal is itself among the listed phases, one from the Materials Project."], "values": {"formation_energy_eV_per_atom": -0.727, "energy_above_hull_meV_per_atom": 53, "cohesive_energy_eV_per_atom": 3.89, "band_gap_eV": 0.0, "states_at_fermi_level_per_eV_per_atom": 0.32, "unenhanced_sommerfeld_coefficient_mJ_per_K2_per_mol_of_atoms": 0.76, "density_g_per_cm3": 10.1, "volume_Å3_per_atom": 15.24, "magnetic_order": "none", "formation_energy_with_spin_orbit_eV_per_atom": -0.72, "band_gap_with_spin_orbit_eV": 0.0, "states_at_fermi_level_with_spin_orbit_per_eV_per_atom": 0.32, "dimensions_of_bonding": 3, "is_polar": false, "nearest_neighbours_Å": {"Pt–Zn": 2.71, "Sc–Zn": 2.71}, "neighbours": {"Sc": "8 Zn at 2.71 Å and 6 Pt at 3.12 Å", "Pt": "8 Zn at 2.71 Å and 6 Sc at 3.12 Å", "Zn": "4 Sc at 2.71 Å, 4 Pt at 2.71 Å and 6 Zn at 3.12 Å"}, "lowest_mixture_of_other_formulas": [{"formula": "ScPtZn", "space_group": "Cmcm", "share_of_atoms": 0.692, "formation_energy_eV_per_atom": -1.015, "structure_is_from": "the Materials Project"}, {"formula": "Sc2Zn17", "space_group": "R-3m", "share_of_atoms": 0.183, "formation_energy_eV_per_atom": -0.212, "structure_is_by_analogy": true}, {"formula": "Pt2Zn11", "space_group": "I-43m", "share_of_atoms": 0.125, "formation_energy_eV_per_atom": -0.306, "structure_is_by_analogy": true}], "energy_above_that_mixture_meV_per_atom": 53}, "structure": {"cell": {"a": 6.248}, "sites": [["Sc", "4a", 0, 0, 0], ["Pt", "4b", 0.5, 0.5, 0.5], ["Zn", "8c", 0.25, 0.25, 0.25]], "relaxed_in": "r²SCAN", "before_relaxation": {"source": "a calculated one from the Open Quantum Materials Database", "space_group": "I4/mmm", "cell": {"a": 4.22, "c": 7.005}, "sites": [["Sc", "2a", 0, 0, 0], ["Pt", "2b", 0, 0, 0.5], ["Zn", "4d", 0, 0.5, 0.25]]}}, "notes_on_the_results": {"notes": ["DFT reaches this structure both by itself and after a learned potential has taken the relaxation's first steps. No distortion of lower symmetry was looked for, except any that an order of spins or orbitals brings, so the crystal may be unstable against one.", "The crystal's relaxation began in space group I4/mmm with 4 atoms in the primitive cell, and ended within 0.03 Å of the higher symmetry of space group Fm-3m.", "Another structure of this formula, one from OQMD in space group Pmmn, lies 29 meV per atom below the crystal. That structure has a formation energy of −0.756 eV per atom and 15.6 Å³ per atom, and is listed with 8 atoms in its primitive cell. On its own mesh of k-points, that structure's gap is zero in r²SCAN.", "No lower state came from starting with parallel spins."]}, "run_times": {"relaxation_and_ground_state": ["The learned potential PET-MAD, first guess at the structure, which DFT may not use (4 atoms): 12 s on 4 vCPUs (AMD EPYC).", "r²SCAN single point, 5 runs (4 atoms): from 7 s (8×8×8 k-mesh, light settings) to 13 s (8×8×8 k-mesh, spin-polarised, light settings) on 4 vCPUs (Intel Xeon), summing to 53 s.", "r²SCAN relaxation, 3 runs (4 atoms): from 9 s (6×6×6 k-mesh, 2 steps) to 19 s (600 k-points, 7 steps) on 4 vCPUs (Intel Xeon), summing to 40 s.", "r²SCAN relaxation (4 atoms, 15×15×15 k-mesh, 5 steps): 10 s on 16 vCPUs (Intel Xeon).", "r²SCAN single point with band energies (4 atoms, 9×9×9 k-mesh, bands at 307 k-points): 13 s on 4 vCPUs (Intel Xeon).", "r²SCAN single point with density of states (4 atoms, 13×13×13 k-mesh): 19 s on 4 vCPUs (Intel Xeon).", "r²SCAN+SOC single point with density of states (4 atoms, 13×13×13 k-mesh): 12 s on 16 vCPUs (Intel Xeon).", "Together these used 15 vCPU-minutes."]}}